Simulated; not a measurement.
{"film": "amorphous In₂O₃", "defect": "one added H", "method": "Plane-wave PAW DFT in VASP 6.6.1, with the potentials In_d, Ga_d_GW, Zn, O and H, at 450 eV, in a periodic amorphous cell of about 72 metal atoms, made self-consistent at the one k-point (¼, ¼, ¼). Each run begins with a rough one in PBEsol, which in a charged cell gives a BRMIX warning, as it starts from neutral atoms. Every run is a single point at a structure that r²SCAN relaxed in our DFT code, in a cell that a learned potential had quenched. A defect's structure is a minimum from a search about one site. It needn't be the lowest there, nor its charge the stable one. The cell has one defect for about 100 O, and a uniform background cancels any charge. Its O are matched to the perfect film's by the least movement, which also names any vacant site, and a distance from the defect is from the nearest of that site and its H. r²SCAN and LAK are meta-GGAs, and HSE06 is a screened hybrid. A quadrupole coupling, as NMR sees it, is C_Q = eQV_zz/h, where V_zz is the largest principal value in size of the electric field gradient at the nucleus, with the atoms at rest and no spin. η is that tensor's asymmetry, from 0 to 1, and near 1 the sign of C_Q means little. Q is 2.85783 for ²H, −25.58 for ¹⁷O, 772 for ¹¹⁵In, 107 for ⁷¹Ga and 122 for ⁶⁷Zn, in mb (Pyykkö, Mol. Phys. 116, 1328, 2018), the last good to 8%. The cores are frozen, so their polarisation is left out. The atoms described are any H, any hydroxyl's O, the nearest metal to any H on metal and, where electrons are trapped, the nearby metal or pair of metals whose spheres gain most s electrons in r²SCAN. Beside an H, those must also match the metals that hold the electrons in our DFT code. If that leaves no O or no metal, the most changed one is added, which is that within 4 Å whose 1s level the defect moves most, up or down. In, Ga and Zn count as bonded to O within 2.65, 2.35 and 2.5 Å, and to H within 2.45, 2.2 and 2.25, and H to O within 1.3.", "film's_making": "The film is modelled by 7 cubic, periodic and stoichiometric cells of 180 atoms, with no surface and no hydrogen of their own. A learned potential cooled each from a melt, at 30 K/ps from 1,900 to 700 K, at no pressure. Most compositions were cooled more slowly, but those like this one then tend to crystallise. 5 more of this film's cells were dropped for beginning to crystallise. r²SCAN relaxed the cells to zero pressure, though a cube keeps a shear stress of about 1 GPa, and aged them: it put a vacancy (neutral, and +2) or a proton at each O, or a hydride beside each metal atom, relaxed, undid that and relaxed again, and kept any form that was over 0.04 eV lower with no O–O or metal–metal bond. A wider search can still find lower ones. A sputtered or ALD film isn't made so, and its structure may differ.", "known_errors": "Against PySCF's r²SCAN with all electrons in 11 small molecules, the gradients at In, Ga and Zn were on average 10 to 12% too small with the usual potentials, and 2 to 4% with semicore ones, which free the next s and p shells. With either they were about 4% too small at O, and 3% too large at H. In four cells of amorphous InGaZnO₄, semicore potentials raised In's by 10%, Ga's by 9% and Zn's by 4%. No value here is corrected for that. In five defects' cells with the usual potentials, a cutoff of 600 eV or four k-points moved an element's in r²SCAN by under 1% on average. No larger cell was tried, and no second code has repeated a film.", "lab_check": "Against seven measured couplings of Zn, Ga and O in crystalline oxides and hydroxides, r²SCAN's median miss was 20%, which misses our bar of 15%, LAK's 20% and HSE06's 18%. r²SCAN's were 20 to 26% too small at three Ga, 43% at the one Zn, and up to 17% too large at three O. With semicore potentials, which we tried afterwards, its median miss was 18%. We found none at In or H, or in a film.", "series": "Quadrupole couplings: added H atoms in amorphous In₂O₃", "cell": {"name": "cell 5, site 174", "atoms_with_no_defect": "In72 O108", "side_Å": 13.43, "film's_density_g/cm³": 6.77}, "charge": "+1", "hydrogen_is": "a hydroxyl", "atoms_within_4_Å_of_the_defect_or_described_below,_by_their_numbers_in_this_cell,_xyz_in_Å": "H 180: 0.00 0.00 0.00; O 108: 0.74 -0.63 0.11; O 92: -1.41 1.29 -0.09; In 67: 0.41 2.45 -0.63; In 40: -0.05 -2.37 1.26; O 174: 1.58 1.92 1.10; In 17: -2.71 -0.58 -0.52; O 84: -1.46 -2.41 -0.28; In 60: 2.17 0.09 1.88; In 55: 2.50 -0.37 -1.35; O 175: 1.09 -1.06 -2.74; O 91: 1.78 1.53 -2.08; O 149: -1.84 -0.72 -2.45; In 9: -0.38 -2.32 -2.14; O 179: -1.13 -1.57 2.77; O 111: 1.79 -1.94 2.17; In 22: -1.78 2.64 1.70; O 133: 3.61 -0.19 0.37; O 171: -0.61 2.61 -2.53; In 5: -2.61 2.24 -1.92; In 11: 0.51 1.01 -3.80", "nuclei": [{"nucleus": "²H of atom 180", "is": "a hydroxyl's H", "neighbours_(and_how_many_O_each_metal_has)": "nearest O at 0.980 and 1.92 Å; its O has In at 2.23 Å (5 O), In at 2.31 Å (5 O), In at 2.38 Å (5 O)", "C_Q_MHz": {"r²SCAN": 0.246, "LAK": 0.246, "HSE06": 0.248}, "η": {"r²SCAN": 0.07, "LAK": 0.08, "HSE06": 0.07}}, {"nucleus": "¹⁷O of atom 108", "is": "a hydroxyl's O", "neighbours_(and_how_many_O_each_metal_has)": "In at 2.23 Å (5 O), In at 2.31 Å (5 O), In at 2.38 Å (5 O); H at 0.980 Å", "from_the_defect_Å": 0.98, "in_the_perfect_film": "In at 2.13 Å (5 O), In at 2.14 Å (6 O), In at 2.26 Å (5 O)", "moved_from_there_Å": 0.11, "in_the_perfect_film_in_r²SCAN": {"C_Q_MHz": 2.96, "η": 0.95}, "C_Q_MHz": {"r²SCAN": -5.79, "LAK": -6.1, "HSE06": -5.77}, "η": {"r²SCAN": 0.53, "LAK": 0.47, "HSE06": 0.55}}, {"nucleus": "¹¹⁵In of atom 55", "is": "the most changed metal within 4 Å", "neighbours": "O at 2.06, 2.10, 2.16, 2.16 and 2.31 Å; nearest metal In at 3.13 Å", "from_the_defect_Å": 2.87, "in_the_perfect_film": "O at 2.09, 2.13, 2.14, 2.20, 2.21 and 2.54 Å; nearest metal In at 3.12 Å", "moved_from_there_Å": 0.15, "in_the_perfect_film_in_r²SCAN": {"C_Q_MHz": 282, "η": 0.6}, "C_Q_MHz": {"r²SCAN": -311, "LAK": -309, "HSE06": -329}, "η": {"r²SCAN": 0.51, "LAK": 0.5, "HSE06": 0.52}}], "other_atoms_within_4_Å": {"columns": "the atom (and its neighbours), its distance from the defect in Å, C_Q in MHz in the perfect film in r²SCAN, the same here in r²SCAN, LAK and HSE06, and η here in r²SCAN", "rows": ["O 92 (In4) 1.92 2.45 -2.13 -1.95 -2.31 0.54", "In 67 (6 O) 2.56 255 144 142 152 0.98", "In 40 (5 O) 2.68 149 -120 -120 -127 0.16", "O 174 (In3) 2.72 4.01 5.03 4.70 5.26 0.52", "In 17 (6 O) 2.82 192 186 184 198 0.77", "O 84 (In4) 2.83 -1.23 -1.07 -1.00 -1.12 0.53", "In 60 (5 O) 2.87 274 346 342 361 0.42", "O 175 (In4) 3.13 -1.85 1.69 1.61 -1.82 0.98", "O 91 (In4) 3.14 1.53 1.26 1.21 1.29 0.65", "O 149 (In3) 3.14 3.79 3.83 3.52 4.10 0.14", "In 9 (5 O) 3.18 -316 -313 -312 -329 0.52", "O 179 (In3) 3.38 4.57 4.35 3.85 4.69 0.38", "O 111 (In3) 3.42 5.81 6.21 5.71 6.52 0.19", "In 22 (6 O, was 5 O) 3.61 245 267 265 280 0.60", "O 133 (In3) 3.63 5.41 5.91 5.51 6.14 0.33", "O 171 (In4) 3.69 -1.85 -2.11 -2.01 -2.21 0.24", "In 5 (5 O) 3.94 148 154 151 163 0.74", "In 11 (6 O) 3.96 197 213 212 224 0.78"]}, "run_times": ["r²SCAN ground state, with core levels and field gradients, in VASP, 2 runs (180 to 181 atoms): 623 to 911 s each on 16 vCPUs (AMD EPYC, Intel Xeon).", "LAK ground state, with core levels and field gradients, in VASP (181 atoms): 967 s on 16 vCPUs (AMD EPYC).", "HSE06 ground state, with core levels and field gradients, in VASP (181 atoms): 3,698 s on 16 vCPUs (Intel Xeon)."]}